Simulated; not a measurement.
{"formula": "Cs3HgH5", "space_group": "I4/mcm", "property": "effective masses", "method": {"name": "r²SCAN without spin–orbit coupling or phonons, as the bare bands' conductivity masses, averaged over each edge's carriers at 300 K", "program": "The DFT code and BoltzTraP2 26.3.1", "known_error": "In our tests against HSE06 with spin–orbit coupling, r²SCAN's mean masses were 8% off for the electrons of 12 semiconductors and 13% off for the holes of nine, which were mostly too light."}, "notes": ["A carrier's mass is the harmonic mean over directions.", "The distance to the next band is the least at one k-point, among the states within 0.1 eV of the edge.", "Coordinates of k are in the reciprocal axes of the conventional cell.", "The remaining notes are on the crystal's structure and ground state.", "The gap in r²SCAN is typically 20 to 30% too narrow, by our tests."], "structure": {"cell": {"a": 8.395, "c": 12.651}, "sites": [["Cs", "4a", 0, 0, 0.25], ["Cs", "8h", 0.1804, 0.6804, 0], ["Hg", "4b", 0, 0.5, 0.25], ["H", "4c", 0, 0, 0], ["H", "16l", 0.1219, 0.6219, 0.3351]], "relaxed_in": "r²SCAN", "starting_structure": "a calculated one from the Alexandria database"}, "values": {"electron_mass_mₑ": 0.89, "electron_masses_by_direction_mₑ": {"in the ab plane": 1.4, "along c": 0.53}, "electron_density_of_states_mass_mₑ": 2.3, "effective_density_of_conduction_states_at_300_K_per_cm3": 8.5e+19, "conduction_bottom_at": "near k = (0.13, 0.13, 0)", "distance_to_the_next_conduction_band_eV": 0.0, "hole_mass_mₑ": 0.92, "hole_masses_by_direction_mₑ": {"in the ab plane": 0.98, "along c": 0.84}, "hole_density_of_states_mass_mₑ": 0.88, "effective_density_of_valence_states_at_300_K_per_cm3": 2.1e+19, "valence_top_at": "Γ", "distance_to_the_next_valence_band_eV": 0.84}, "ground_state": {"method": "r²SCAN", "program": "dft", "energy_above_hull_meV_per_atom": 0, "magnetic_order": "none"}, "run_times": {"this_property": ["r²SCAN single point with band energies, 2 runs (18 atoms, 3×3×3 k-mesh): 8 s (bands at 1 k-point) and 20 s (bands at 18 k-points) on 4 vCPUs (Intel Xeon).", "r²SCAN single point with band energies, 5 runs (18 atoms, 3×3×3 k-mesh): from 4 s (bands at 45 k-points) to 25 s (bands at 320 k-points) on 16 vCPUs, summing to 71 s.", "BoltzTraP2, band interpolation and Boltzmann transport (18 atoms, 6 bands, 292 irreducible k-points): 7 s on 4 vCPUs (AMD EPYC).", "Together these used 21 vCPU-minutes."]}}